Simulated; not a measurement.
{"formula": "La4AuGaO", "space_group": "Cmcm", "property": "electric field gradients and quadrupole couplings", "method": {"name": "r²SCAN", "program": "dft", "known_error": "These runs use's own PAW data, which differ from the ground state's."}, "notes": ["The gradients are for atoms at rest. Vzz is the tensor's principal value of largest size. A coupling is the size of eQVzz/h, for the isotope's tabulated quadrupole moment Q (Stone, IAEA, INDC(NDS)-0833, 2021). A site's number counts its element's sites in the structure's order.", "Spin–orbit coupling is left out, which can move the gradients at and beside Au. In our tests it moved some heavy elements' by next to nothing, and Bi's in Bi₂Se₃ by over half."], "caution": "Some of these results are doubtful; see the notes after them.", "values": {"sites": {"La1": {"Vzz_1e21_V_per_m2": 4.72, "asymmetry": 0.51, "isotope": "139La", "quadrupole_coupling_size_MHz": 23.5, "highest_NQR_line_MHz": 4.91}, "La2": {"Vzz_1e21_V_per_m2": -1.13, "asymmetry": 0.89, "isotope": "139La", "quadrupole_coupling_size_MHz": 5.62, "highest_NQR_line_MHz": 1.1}, "La3": {"Vzz_1e21_V_per_m2": -8.73, "asymmetry": 0.99, "isotope": "139La", "quadrupole_coupling_size_MHz": 43.5, "highest_NQR_line_MHz": 8.33}, "Au": {"Vzz_1e21_V_per_m2": 47.2, "asymmetry": 0.02, "Vzz_axis": "along b (towards a neighbouring La)", "isotope": "197Au", "quadrupole_coupling_size_MHz": 625, "highest_NQR_line_MHz": 312}, "Ga": {"Vzz_1e21_V_per_m2": -0.3, "asymmetry": 0.5, "isotope": "69Ga", "quadrupole_coupling_size_MHz": 1.25, "highest_NQR_line_MHz": 0.648}, "O": {"Vzz_1e21_V_per_m2": 3.58, "asymmetry": 0.01, "isotope": "17O", "quadrupole_coupling_size_MHz": 2.21, "highest_NQR_line_MHz": 0.664}}}, "structure": {"cell": {"a": 7.077, "b": 15.329, "c": 7.072}, "sites": [["La", "4c", 0, 0.065, 0.25], ["La", "4c", 0, 0.4322, 0.25], ["La", "8d", 0.25, 0.25, 0], ["Au", "4c", 0, 0.8798, 0.25], ["Ga", "4c", 0, 0.6266, 0.25], ["O", "4c", 0, 0.2536, 0.25]], "relaxed_in": "r²SCAN", "starting_structure": "a calculated one from the Alexandria database"}, "ground_state": {"method": "r²SCAN", "program": "dft", "energy_above_hull_meV_per_atom": 49, "magnetic_order": "none"}, "notes_on_the_results": {"notes": ["By Löwdin's projections in the DFT code, Au's d orbitals hold 9.53 electrons, and dxy + dx²−y² − (dxz + dyz)/2 − dz² is +0.06, with z along the axis of Vzz. These counts move charge from anions to cations, so they compare only between sites with like neighbours, and to about 0.03 electron. A positive imbalance makes Vzz more positive, but uneven p orbitals, which aren't counted, often outweigh it.", "The gradient at Au is less sure than the known error says. Those of linear gold(I) were 11 to 38% too small, and those of square-planar gold(III) up to 1.9 mm/s off, most of all where the measured one is near zero.", "At La1, La2, La3, Ga and O, a coarser mesh of k-points may change the gradient by up to a quarter, or by 0.04 × 10²¹ V/m² where it is small.", "Where the asymmetry is near 1, Vzz's sign and axis say little."]}, "run_times": {"this_property": ["r²SCAN single point with electric field gradients (14 atoms, 504 k-points): 3.8 min on 4 vCPUs (Intel Xeon).", "r²SCAN single point with electric field gradients on a coarser k-mesh as a check (14 atoms, 256 k-points): 87 s on 4 vCPUs (Intel Xeon).", "r²SCAN single point (14 atoms, 256 k-points): 23 s on 16 vCPUs (AMD EPYC).", "Together these used 27 vCPU-minutes."]}}